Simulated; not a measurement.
{"formula": "Ba2AgGa3Al4", "space_group": "P-4m2", "property": "vacancy", "of": {"defect": "Ag vacancy", "charge": 0}, "method": {"name": "r²SCAN supercell, relaxed in a fixed cell", "program": "dft", "known_error": "In 25 pure metals the vacancy's energy was 0.3 eV from the measured one on average and up to 1.1 eV off; no alloy or metallic compound was checked, and of magnetic compounds only two oxides, whose O vacancies were 0.3 and 0.9 eV too high."}, "notes": ["It is in a supercell of 50 atoms that repeats every 10.1 Å.", "In the compound the chemical potential of Ag is at most its element's, and wherever it is lower, the vacancy costs less by as much."], "values": {"formation_energy_with_its_atom_put_in_its_element_eV": 0.96, "the_same_with_no_atom_moved_eV": 1.14, "element_as": "fcc Ag (space group Fm-3m)", "change_of_net_moment_muB": 0.0}, "structure": {"cell": {"a": 4.531, "c": 11.118}, "sites": [["Ba", "2g", 0, 0.5, 0.2521], ["Ag", "1a", 0, 0, 0], ["Ga", "1b", 0.5, 0.5, 0], ["Ga", "2g", 0, 0.5, 0.6317], ["Al", "1c", 0.5, 0.5, 0.5], ["Al", "1d", 0, 0, 0.5], ["Al", "2g", 0, 0.5, 0.8745]], "relaxed_in": "r²SCAN", "starting_structure": "a calculated one from the Alexandria database"}, "ground_state": {"method": "r²SCAN", "program": "dft", "energy_above_hull_meV_per_atom": 30, "magnetic_order": "none"}, "notes_on_the_results": {"notes": ["Relaxing moves the nearest atoms: 4 Al by 0.09 Å outwards.", "A learned potential (PET-OMat) gave DFT its first guess. It also pushed the atoms around this vacancy to look for other minima, and the lowest that it reached in that way led DFT to a higher form. Also relaxed: the same site from a pushed guess, 0.05 eV higher (its largest move is Al's 2.40 Å and its shortest new contact is Al–Al at 2.72 Å)."]}, "run_times": {"this_property": ["The learned potential PET-OMat, relaxations of a supercell with a vacancy (49 atoms, 1 defect position): 32 s on 16 vCPUs (AMD EPYC).", "r²SCAN relaxation in a fixed cell, 3 runs (18 k-points): from 59 s (49 atoms, 5 steps) to 91 s (49 atoms, 6 steps) on 16 vCPUs, summing to 3.5 min.", "r²SCAN single point, 7 runs (49 atoms): from 30 s (18 k-points) to 4.8 min (144 k-points) on 16 vCPUs, summing to 15 min.", "r²SCAN single point, 2 runs (10 atoms): 21 s (90 k-points) and 2.3 min (720 k-points) on 4 vCPUs (Intel Xeon).", "Together these used 5.3 vCPU-hours.", "Its runs, timed or not, include those on the perfect crystal, but not any shared ones behind its element's energy."]}}